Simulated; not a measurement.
{"formula": "CsLi2TeCl", "space_group": "I4mm", "property": "effective masses", "method": {"name": "r²SCAN+rVV10 without spin–orbit coupling or phonons, as the bare bands' conductivity masses, averaged over each edge's carriers at 300 K", "program": "The DFT code and BoltzTraP2 26.3.1", "known_error": "In our tests against HSE06 with spin–orbit coupling, r²SCAN's mean masses were 8% off for the electrons of 12 semiconductors and 13% off for the holes of nine, which were mostly too light."}, "notes": ["A carrier's mass is the harmonic mean over directions.", "The distance to the next band is the least at one k-point, among the states within 0.1 eV of the edge.", "Spin–orbit coupling on its heavy atoms can change the masses markedly.", "Coordinates of k are in the reciprocal axes of the conventional cell.", "The remaining notes are on the crystal's structure and ground state.", "The gap in r²SCAN+rVV10 is typically 20 to 30% too narrow, by our tests.", "With spin–orbit coupling a gap in r²SCAN+rVV10 is usually too narrow, so it needn't be nearer the real one than the gap without."], "structure": {"cell": {"a": 4.517, "c": 13.958}, "sites": [["Cs", "2a", 0, 0, 0], ["Li", "4b", 0, 0.5, 0.2549], ["Te", "2a", 0, 0, 0.6533], ["Cl", "2a", 0, 0, 0.3465]], "relaxed_in": "r²SCAN+rVV10", "starting_structure": "a calculated one from the Alexandria database"}, "values": {"electron_mass_mₑ": 0.49, "electron_masses_by_direction_mₑ": {"in the ab plane": 0.45, "along c": 0.58}, "electron_density_of_states_mass_mₑ": 0.47, "effective_density_of_conduction_states_at_300_K_per_cm3": 8.2e+18, "conduction_bottom_at": "Γ", "distance_to_the_next_conduction_band_eV": 0.54, "hole_mass_mₑ": 1.2, "hole_masses_by_direction_mₑ": {"in the ab plane": 0.83, "along c": 43}, "hole_density_of_states_mass_mₑ": 7.1, "effective_density_of_valence_states_at_300_K_per_cm3": 4.8e+20, "valence_top_at": "near k = (0.43, 0, 0.92)", "distance_to_the_next_valence_band_eV": 0.12}, "ground_state": {"method": "r²SCAN+rVV10", "program": "dft", "energy_above_hull_meV_per_atom": 50, "magnetic_order": "none"}, "run_times": {"this_property": ["r²SCAN+rVV10 single point with band energies, 4 runs (5 atoms, 75 k-points): from 6 s (bands at 1 k-point) to 18 s (bands at 196 k-points) on 4 vCPUs (Intel Xeon), summing to 48 s.", "r²SCAN+rVV10 single point with band energies, 3 runs (5 atoms, 75 k-points): from 7 s to 14 s (both of those: bands at 320 k-points) on 16 vCPUs (Intel Xeon), summing to 33 s.", "BoltzTraP2, band interpolation and Boltzmann transport (5 atoms, 3 bands, 555 irreducible k-points): 20 s on 4 vCPUs (AMD EPYC).", "Together these used 13 vCPU-minutes."]}}